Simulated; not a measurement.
{"formula": "Ag2In2TeSe3", "space_group": "C2", "property": "point defect", "of": {"defect": "Te vacancy"}, "method": {"name": "HSE06 supercell at one k-point, with the atoms held where r²SCAN+rVV10 left them after a search in PBEsol, and corrected for its size", "program": "VASP 6.6.1, with our DFT code for the band gap and the permittivities, and pydefect 0.10.1 for the correction", "known_error": "Seven anion vacancies' levels were 0.5 eV from measured ones on average."}, "notes": ["The remaining notes are on the crystal's structure and ground state.", "r²SCAN+rVV10 puts Cu's and Ag's filled d levels too high, so such a compound's gap is typically 0.6 to 1.1 eV too narrow, and can close."], "caution": "Some of these results are doubtful; see the notes after them.", "values": {"host_band_gap_eV": 0.93, "stable_charges": [2, 0], "further_charges_may_be_stable": true, "transition_levels": [{"charges": "+2/0", "above_valence_band_eV": 0.28, "below_conduction_band_eV": 0.64}]}, "structure": {"cell": {"a": 13.485, "b": 6.165, "c": 6.248, "beta": 116.81}, "sites": [["Ag", "4c", 0.1331, 0, 0.8679], ["In", "4c", 0.1272, 0.5196, 0.3848], ["Te", "2a", 0, 0.2526, 0], ["Se", "2b", 0, 0.7603, 0.5], ["Se", "4c", 0.2507, 0.2659, 0.7412]], "relaxed_in": "r²SCAN+rVV10", "starting_structure": "a calculated one from the Open Quantum Materials Database"}, "ground_state": {"method": "r²SCAN+rVV10", "program": "our DFT code", "energy_above_hull_meV_per_atom": 8, "magnetic_order": "none"}, "notes_on_the_results": {"notes": ["Charges from +2 to −2 were calculated, in a supercell of 48 atoms whose images lie 11.5 Å apart. There, at one mean-value k-point, away from Γ, VASP relaxed 13 defect structures with PBEsol, and then, with r²SCAN+rVV10, the best at each charge that the defect held. A relaxation stops, often at its first step in the second functional, once it is predicted to gain under 4 meV more in the first or 8 meV in the second, and that gain is counted. One that runs out of steps may have up to 50 meV left. The size correction (after Kumagai and Oba) uses a static permittivity of 10.2 to 10.9 by axis, from our DFT code's perturbation theory with r²SCAN. That functional gives this crystal a direct gap of only 0.44 eV, so the permittivity is a rough one, from a coarse k-mesh that avoids the points of high symmetry.", "VASP then ran HSE06 on five of the defect's structures and on the perfect cell, with the atoms held. Those are the states that were stable in r²SCAN or might become so, and the hybrid hasn't tested any other charge. The valence-band top is the perfect cell's highest level, moved by r²SCAN's step from its k-point to the true top, and the gap of 0.9 eV is HSE06's by our DFT code. These values leave out spin–orbit coupling, which narrows the ground state's gap by 0.08 eV.", "As the Fermi level rises through the gap, the defect's charge goes from +2 to 0. (+2/0) lies 0.28 eV above the valence-band top and 0.64 eV below the conduction-band bottom. It takes more than one electron at once, and there the charge +1 lies at most 0.28 eV higher (which is what a free hole adds to the charge of 0), so the size of any negative U isn't known. No negative state was found to be stable in the gap (though the crossing (0/−1) lies only 0.31 eV inside the conduction band).", "Counting from the valence-band top, the study from r²SCAN+rVV10's energies, in the same gap, has (+2/0) at 0.15 eV; (0/−1) at 0.88 eV.", "At a charge of +2, its 2 nearest Ag (at first 2.77 Å away) move about 0.5 Å outwards, and its 2 nearest In (at first 2.78 Å away) move about 0.8 Å outwards. At a charge of 0, its 2 nearest Ag (at first 2.77 Å away) move about 0.45 Å outwards, and its 2 nearest In (at first 2.78 Å away) move about 0.6 Å inwards.", "That near the valence-band top, and at so high a charge, (+2/0) may not lie in the gap at all, given the error of the correction for the cell's size."]}, "run_times": {"this_property": ["Our DFT code, r²SCAN single point, 2 runs (8 atoms): 10 s (36 k-points) and 22 s (180 k-points) on 4 vCPUs (AMD EPYC).", "Our DFT code, r²SCAN single point with band energies (8 atoms, 96 k-points, bands at 180 k-points): 14 s on 16 vCPUs (AMD EPYC).", "Our DFT code, r²SCAN single point with band energies, 3 runs (8 atoms, 96 k-points): from 13 s (bands at 6 k-points) to 16 s (bands at 15 k-points) on 4 vCPUs (AMD EPYC), summing to 43 s.", "Our DFT code, HSE06 single point with band energies (8 atoms, 75 k-points, bands at 1 k-point): 2.5 min on 16 vCPUs (AMD EPYC).", "Our DFT code, HSE06 single point (8 atoms, 75 k-points): 1.9 min on 16 vCPUs (AMD EPYC).", "Our DFT code, r²SCAN single point with band energies (8 atoms, 75 k-points, bands at 4 k-points): 13 s on 4 vCPUs (AMD EPYC).", "Our DFT code, r²SCAN DFPT permittivity and Born charges with their ground state (8 atoms, 32 k-points): 1.9 min on 16 vCPUs (AMD EPYC).", "Our DFT code, r²SCAN DFPT Γ-point phonons with their ground state (8 atoms, 32 k-points): 12 min on 16 vCPUs (AMD EPYC).", "pydefect, finite-size charge corrections, 19 runs: 2 to 3 s each on 4 vCPUs (AMD EPYC), summing to 40 s.", "Its runs, timed or not, include those on the perfect crystal, and the semilocal search for the defect's structures."]}}